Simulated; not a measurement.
{"formula": "TaSe3", "space_group": "P2_1/m", "property": "band gap", "method": {"name": "HSE06, without phonons or spin–orbit coupling, but for the values that name the coupling", "program": "dft", "known_error": "In our tests HSE06 closed several narrow gaps, of up to 0.3 eV, and an optical one of 0.75 eV. A zero can also be false where the real crystal has a lower symmetry."}, "notes": ["The calculation keeps the crystal's symmetry, so it could miss a gap that needs orbitals or charges to order, or atoms to pair."], "caution": "The crystal's structure or ground state is in some doubt; see the notes after the results.", "structure": {"cell": {"a": 9.892, "b": 3.511, "c": 10.499, "beta": 106.55}, "sites": [["Ta", "2e", 0.048, 0.25, 0.3288], ["Ta", "2e", 0.3747, 0.25, 0.8072], ["Se", "2e", 0.119, 0.25, 0.601], ["Se", "2e", 0.4253, 0.25, 0.0852], ["Se", "2e", 0.5794, 0.25, 0.3633], ["Se", "2e", 0.7424, 0.25, 0.6133], ["Se", "2e", 0.798, 0.25, 0.1319], ["Se", "2e", 0.9217, 0.25, 0.8448]], "relaxed_in": "r²SCAN+rVV10", "starting_structure": "a calculated one from the Materials Project"}, "values": {"band_gap_eV": 0.0, "band_gap_with_spin_orbit_eV": 0.0}, "measured": ["Measured: band gap 0 eV (a metal, no gap)."], "ground_state": {"method": "r²SCAN+rVV10", "program": "dft", "energy_above_hull_meV_per_atom": 0, "band_gap_eV": 0.0, "band_gap_with_spin_orbit_eV": 0.0, "magnetic_order": "none"}, "notes_on_the_results": {"notes": ["The bands touch, cross or nearly do, so any gap is under 0.05 eV.", "The band edges aren't followed once the gap has closed, so how far the bands overlap or have crossed is unknown.", "When HSE06 is made self-consistent with spin–orbit coupling, any gap is still under 0.05 eV.", "The remaining notes are on the crystal's structure and ground state.", "The ground state's bands, in r²SCAN+rVV10, touch or overlap only slightly, and that functional can close a real gap."]}, "run_times": {"this_property": ["HSE06 single point with band energies (16 atoms, 48 k-points, bands at 6 k-points): 4.2 min on 16 vCPUs (AMD EPYC).", "HSE06 single point (16 atoms, 48 k-points): 8.6 min on 16 vCPUs (Intel Xeon).", "HSE06+SOC single point with band energies (16 atoms, 48 k-points, bands at 2 k-points): 2.3 h on 16 vCPUs (AMD EPYC).", "Together these used 40 vCPU-hours."]}}